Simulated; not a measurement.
{"formula": "Hf4N3", "space_group": "R3m", "property": "plasma frequency and Fermi velocity", "method": {"name": "r²SCAN", "program": "The DFT code and BoltzTraP2 26.3.1", "known_error": "In our tests on 28 metals, its plasma frequencies missed the measured ones by 13% in the median and were mostly too high, most of all in the magnets Fe and FeSn, at 1.7 and 2.6 times the measured."}, "notes": ["BoltzTraP2 interpolated the bands from 264 irreducible k-points. The sums over the Fermi surface are at 300 K, without spin–orbit coupling. The plasma frequency is Drude's, unscreened. All electrons are taken to have one mean free path λ, which isn't calculated. Correlations that make electrons heavier are left out.", "These are the figures of the magnetic order that is given, and can change much with that order."], "caution": "The crystal's structure or ground state is in some doubt; see the notes after the results.", "values": {"plasma_frequency_eV": 2.22, "rms_fermi_velocity_1e5_m_per_s": 2.5, "resistivity_times_mean_free_path_1e-16_ohm_m2": 30.0, "lowest_plasma_frequency_eV": 2.09, "highest_plasma_frequency_eV": 2.28, "resistivity_times_mean_free_path_along_best_axis_1e-16_ohm_m2": 28.7, "resistivity_times_mean_free_path_along_worst_axis_1e-16_ohm_m2": 30.7, "spin_polarisation_of_current_percent": -28}, "structure": {"cell": {"a": 3.183, "c": 31.679}, "sites": [["Hf", "3a", 0, 0, 0], ["Hf", "3a", 0, 0, 0.165], ["Hf", "3a", 0, 0, 0.4155], ["Hf", "3a", 0, 0, 0.5843], ["N", "3a", 0, 0, 0.2896], ["N", "3a", 0, 0, 0.7887], ["N", "3a", 0, 0, 0.8764]], "relaxed_in": "r²SCAN", "starting_structure": "a calculated one from the Materials Project"}, "ground_state": {"method": "r²SCAN", "program": "dft", "energy_above_hull_meV_per_atom": 53, "magnetic_order": "ferromagnetic"}, "notes_on_the_results": {"notes": ["The plasma frequency is 2.28 eV in the ab plane and 2.09 along c, with a root mean square of 2.22.", "The resistivity times λ is 30.7 × 10⁻¹⁶ Ω m² in the ab plane and 28.7 along c, with a harmonic mean of 30.0.", "The mean plasma frequency is 1.33 eV for the majority spin and 1.78 eV for the minority spin, which add in squares. In these sums the two spins have 0.05 and 0.35 states per eV and atom, with root-mean-square velocities of 4.28 and 2.14 × 10⁵ m/s. With one relaxation time, the current's spin polarisation is 28%, in favour of the minority spin.", "The remaining notes are on the crystal's structure and ground state.", "DFT often gives a metal weak moments that the real one lacks, so this one's may not be real."]}, "run_times": {"this_property": ["r²SCAN single point with band energies, 3 runs (7 atoms, 1,024 k-points, spin-polarised): from 55 s (bands at 111 k-points) to 3.5 min (bands at 320 k-points) on 4 vCPUs (Intel Xeon), summing to 5.4 min.", "BoltzTraP2, band interpolation and Boltzmann transport, 2 runs (7 atoms, 8 bands): 4 s (111 irreducible k-points) and 5 s (264 irreducible k-points) on 4 vCPUs (Intel Xeon).", "Together these used 22 vCPU-minutes."]}}